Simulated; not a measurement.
{"formula": "Y4SnAsS2", "space_group": "Imma", "property": "electric field gradients and quadrupole couplings", "method": {"name": "r²SCAN", "program": "dft", "known_error": "In our tests on 74 crystals, 83 quadrupole couplings of various elements lay typically 10% from the measured ones, and within 25% four times in five, though small ones can be far off."}, "notes": ["The gradients are for atoms at rest. Vzz is the tensor's principal value of largest size. A coupling is the size of eQVzz/h, for the isotope's tabulated quadrupole moment Q (Stone, IAEA, INDC(NDS)-0833, 2021). A site's number counts its element's sites in the structure's order.", "Spin–orbit coupling is left out, which can move the gradients at and beside Sn. In our tests it moved some heavy elements' by next to nothing, and Bi's in Bi₂Se₃ by over half.", "At Y1, Y2, Sn, S1 and S2, a coarser mesh of k-points may change the gradient by up to a quarter, or by 0.04 × 10²¹ V/m² where it is small."], "caution": "Some of these results are doubtful; see the notes after them.", "values": {"sites": {"Y1": {"Vzz_1e21_V_per_m2": 2.26, "asymmetry": 0.41}, "Y2": {"Vzz_1e21_V_per_m2": -1.99, "asymmetry": 0.14}, "Sn": {"Vzz_1e21_V_per_m2": 2.7, "asymmetry": 0.11}, "As": {"Vzz_1e21_V_per_m2": -2.16, "asymmetry": 0.59, "Vzz_axis": "at 58° to its shortest bond (to Y)", "isotope": "75As", "quadrupole_coupling_size_MHz": 16.2, "highest_NQR_line_MHz": 8.57}, "S1": {"Vzz_1e21_V_per_m2": 2.2, "asymmetry": 0.6, "isotope": "33S", "quadrupole_coupling_size_MHz": 3.69, "highest_NQR_line_MHz": 1.95}, "S2": {"Vzz_1e21_V_per_m2": 1.77, "asymmetry": 0.96, "isotope": "33S", "quadrupole_coupling_size_MHz": 2.97, "highest_NQR_line_MHz": 1.7}}}, "structure": {"cell": {"a": 8.185, "b": 8.209, "c": 11.614}, "sites": [["Y", "8h", 0, 0.0102, 0.7498], ["Y", "8i", 0.251, 0.25, 0.5038], ["Sn", "4c", 0.25, 0.25, 0.25], ["As", "4a", 0, 0, 0], ["S", "4b", 0, 0, 0.5], ["S", "4d", 0.25, 0.25, 0.75]], "relaxed_in": "r²SCAN", "starting_structure": "a calculated one from the Alexandria database"}, "ground_state": {"method": "r²SCAN", "program": "dft", "energy_above_hull_meV_per_atom": 61, "magnetic_order": "none"}, "notes_on_the_results": {"notes": ["By Löwdin's projections, As's p orbital along the axis of Vzz holds 1.35 electrons, and the two across it 1.36 each on average. These counts move charge from anions to cations, so they compare only between sites with like neighbours, and to about 0.03 electron. In our tests an imbalance of under 0.2 electron followed the gradient poorly.", "Where the asymmetry is near 1, Vzz's sign and axis say little."]}, "run_times": {"this_property": ["r²SCAN single point with electric field gradients, 2 runs (16 atoms): 14 s (6×6×6 k-mesh) and 24 s (8×8×8 k-mesh) on 16 vCPUs.", "r²SCAN single point (16 atoms, 6×6×6 k-mesh): 34 s on 16 vCPUs (Intel Xeon).", "Together these used 19 vCPU-minutes."]}}